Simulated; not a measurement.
{"material": "amorphous Si₁O₁.₂₂N₀.₅₂ on Ga₂AsSb", "family": "amorphous insulators on silicon, germanium and other cubic channels", "design": {"channel": "Ga2AsSb", "host": "Si", "guest": null, "share": 0.3, "nitrogen": 0.3}, "what": "one periodic stack of amorphous Si₁O₁.₂₂N₀.₅₂ and Ga₂AsSb(001), with two interfaces", "formula": "Ga48As20N36O82Sb20Si62", "method": "A stack is periodic, with two abrupt interfaces on Ga₂AsSb(001), and has no native oxide, interlayer, hydrogen or fixed charge. Both of the channel's faces end in Ga. The insulator has just enough extra anions to take the electrons of the faces' cut bonds. The channel is an unstrained, ordered cell of eight atoms, and not a random alloy. The insulator was melted and quenched between the faces by the learned potential PET-MAD, with every mass set to 25 u, under restraints that keep the channel whole, its back bonds free of anions, the anions apart and the film unpolarised. Then r²SCAN relaxed it for up to about eight steps at one k-point, with the channel's inner planes held, and lined up the two sides by the potentials at their atoms. The insulator's edges are medians over 6 cells of the glass alone, which PET-MAD quenched and r²SCAN relaxed. They are from PBE0 with 1/ε∞ of exact exchange, in one snapshot of PET-MAD's zero-point and 300 K vibrations. The channel's edges are HSE06's at r²SCAN's lattice, with the valence edge raised as spin–orbit coupling raises r²SCAN's. The code is our DFT code, but for the channel's lattice and spin–orbit shift and the glass's ε∞, which are VASP's.", "check_against_measurements": {"summary": "This method failed its check, against internal photoemission from one group on 12 channels and photoemission from seven groups on silicon. Between channels, a change in the insulator's conduction edge over the channel's valence edge was 0.68 eV off (root mean square), where 0.5 was allowed and predicting no change gives 0.70. A change of insulator was 0.69 eV off for electrons, against 0.64, and 0.87 for holes, against 0.92. Without silica, both were about twice as far off as predicting no change. Against internal photoemission, the conduction edges of insulators other than silica lay 0.5 eV too low on silicon, on average, and 0.5 eV too high on germanium. Barriers for holes were 0.7 eV too high on average, and Al₂O₃'s and HfO₂'s on silicon 0.9 to 2.3 eV too high. Nine of the alloy channels weren't compared, SiGe among them. The channel's gap, which the barrier for electrons subtracts, is unchecked, as are the density, the permittivity and the bonds.", "properties": {}}, "caveats": ["The potential feels no long-range field, and it sets where the ions near the interface end up, and so the interface's dipole. Melting eight pairs again in r²SCAN moved their mean barriers by up to 0.7 eV, and the standard errors leave that out.", "A stack has a gap if r²SCAN gives it over 0.3 eV at its one k-point. The others are averaged in, and the mean is unsound if they are the majority.", "By our own rule, a cell is partly crystallised if its cations' strongest Bragg peak is over half a perfect crystal's. Glassy ones have 0.15 to 0.4 of it, and some lie between.", "The hybrid's gaps of these glasses can miss those of real films by about 2 eV either way. Silica's is 9.9 eV against a measured 8.9 (Afanas'ev and Stesmans, 2000)."], "this_stack": {"electron_barrier_ev": 4.102, "hole_barrier_ev": 2.069, "r2scan_gap_at_one_k_point_ev": 0.167}, "mean_of_all_stacks": {"electron_barrier_ev": 3.509, "hole_barrier_ev": 2.662, "percent_with_a_gap": 60.0}, "partly_crystallised": false, "strongest_bragg_peak_of_the_cations": 0.157, "mean_atom_of_the_channel_faces": {"bonds_to_insulator_anions": 1.75, "bonds_to_insulator_cations": 0.312, "bonds_along_the_face": 0.0, "share_with_under_four_bonds": 0.375}, "largest_force_left_ev_angstrom": 0.08, "quench_ps": 13.8, "structure_from_learned_potential": {"lattice_angstrom": [[11.814, 0.0, 0.0], [0.0, 11.814, 0.0], [0.0, 0.0, 34.648]], "sites_fractional": [["Ga", 0.9812, 0.9812, 0.419], ["Ga", 0.2216, 0.27, 0.4292], ["Ga", 0.0722, 0.5308, 0.4344], ["Ga", 0.1949, 0.7579, 0.4211], ["Ga", 0.5234, 0.0196, 0.4087], ["Ga", 0.6998, 0.2418, 0.4254], ["Ga", 0.4507, 0.4642, 0.4179], ["Ga", 0.8342, 0.7412, 0.4537], ["As", 0.1366, 0.3957, 0.3805], ["Sb", 0.3524, 0.13, 0.3841], ["As", 0.1105, 0.8816, 0.3751], ["Sb", 0.3693, 0.6486, 0.3872], ["As", 0.6071, 0.377, 0.3824], ["Sb", 0.8682, 0.1428, 0.3865], ["As", 0.6453, 0.8713, 0.3863], ["Sb", 0.881, 0.6096, 0.3938], ["Ga", 0.0132, 0.261, 0.343], ["Ga", 0.2404, 0.002, 0.3381], ["Ga", 0.9952, 0.7353, 0.3418], ["Ga", 0.2507, 0.5127, 0.3393], ["Ga", 0.4985, 0.239, 0.3399], ["Ga", 0.7428, 0.0066, 0.3421], ["Ga", 0.5201, 0.7629, 0.3423], ["Ga", 0.7435, 0.5058, 0.3434], ["As", 0.125, 0.125, 0.2983], ["Sb", 0.375, 0.375, 0.2983], ["As", 0.125, 0.625, 0.2983], ["Sb", 0.375, 0.875, 0.2983], ["As", 0.625, 0.125, 0.2983], ["Sb", 0.875, 0.375, 0.2983], ["As", 0.625, 0.625, 0.2983], ["Sb", 0.875, 0.875, 0.2983], ["Ga", 0.0087, 0.0, 0.2557], ["Ga", 0.2413, 0.25, 0.2557], ["Ga", 0.0087, 0.5, 0.2557], ["Ga", 0.2413, 0.75, 0.2557], ["Ga", 0.5087, 0.0, 0.2557], ["Ga", 0.7413, 0.25, 0.2557], ["Ga", 0.5087, 0.5, 0.2557], ["Ga", 0.7413, 0.75, 0.2557], ["As", 0.125, 0.375, 0.2131], ["Sb", 0.375, 0.125, 0.2131], ["As", 0.125, 0.875, 0.2131], ["Sb", 0.375, 0.625, 0.2131], ["As", 0.625, 0.375, 0.2131], ["Sb", 0.875, 0.125, 0.2131], ["As", 0.625, 0.875, 0.2131], ["Sb", 0.875, 0.625, 0.2131], ["Ga", 0.0087, 0.25, 0.1705], ["Ga", 0.2413, 0.0, 0.1705], ["Ga", 0.0087, 0.75, 0.1705], ["Ga", 0.2413, 0.5, 0.1705], ["Ga", 0.5087, 0.25, 0.1705], ["Ga", 0.7413, 0.0, 0.1705], ["Ga", 0.5087, 0.75, 0.1705], ["Ga", 0.7413, 0.5, 0.1705], ["As", 0.125, 0.125, 0.1279], ["Sb", 0.375, 0.375, 0.1279], ["As", 0.125, 0.625, 0.1279], ["Sb", 0.375, 0.875, 0.1279], ["As", 0.625, 0.125, 0.1279], ["Sb", 0.875, 0.375, 0.1279], ["As", 0.625, 0.625, 0.1279], ["Sb", 0.875, 0.875, 0.1279], ["Ga", 0.999, 0.0156, 0.084], ["Ga", 0.2415, 0.2488, 0.0847], ["Ga", 0.0149, 0.4981, 0.086], ["Ga", 0.2466, 0.7391, 0.0866], ["Ga", 0.517, 0.0017, 0.085], ["Ga", 0.7539, 0.2389, 0.0851], ["Ga", 0.5018, 0.5082, 0.0867], ["Ga", 0.7386, 0.7561, 0.085], ["As", 0.1269, 0.3738, 0.0406], ["Sb", 0.3954, 0.1441, 0.0412], ["As", 0.1329, 0.8788, 0.051], ["Sb", 0.3584, 0.6056, 0.0383], ["As", 0.6395, 0.3899, 0.05], ["Sb", 0.8575, 0.1138, 0.0323], ["As", 0.6358, 0.8907, 0.0413], ["Sb", 0.8871, 0.6318, 0.0457], ["Ga", 0.9596, 0.2972, 0.007], ["Ga", 0.2785, 0.9759, 0.0158], ["Ga", 0.9939, 0.788, 0.0089], ["Ga", 0.2483, 0.4465, 0.9866], ["Ga", 0.515, 0.3083, 0.0029], ["Ga", 0.7434, 0.952, 0.9697], ["Ga", 0.5168, 0.7421, 0.0163], ["Ga", 0.7134, 0.5505, 0.0122], ["O", 0.4115, 0.6216, 0.8577], ["Si", 0.9539, 0.9449, 0.9445], ["Si", 0.8911, 0.5619, 0.8018], ["N", 0.9179, 0.9886, 0.5312], ["N", 0.8138, 0.3337, 0.6776], ["O", 0.4688, 0.2073, 0.8041], ["Si", 0.6606, 0.7479, 0.5337], ["O", 0.5782, 0.137, 0.4411], ["Si", 0.0967, 0.2519, 0.8012], ["Si", 0.7536, 0.3346, 0.5146], ["O", 0.1136, 0.6223, 0.532], ["O", 0.7137, 0.1963, 0.904], ["N", 0.056, 0.7721, 0.7411], ["Si", 0.8643, 0.4606, 0.9343], ["N", 0.8229, 0.5153, 0.6496], ["N", 0.0104, 0.0039, 0.7359], ["O", 0.1726, 0.821, 0.6213], ["N", 0.9138, 0.8374, 0.9109], ["O", 0.5309, 0.7666, 0.5431], ["O", 0.3658, 0.1243, 0.7538], ["Si", 0.2224, 0.2315, 0.9324], ["O", 0.1956, 0.5158, 0.7392], ["O", 0.0322, 0.1296, 0.8009], ["N", 0.7763, 0.7413, 0.6623], ["Si", 0.0638, 0.8802, 0.7105], ["N", 0.7419, 0.0008, 0.8843], ["Si", 0.0338, 0.001, 0.784], ["N", 0.7271, 0.175, 0.6322], ["O", 0.0075, 0.4499, 0.7024], ["N", 0.9992, 0.6594, 0.6335], ["O", 0.3406, 0.9705, 0.6192], ["Si", 0.8677, 0.026, 0.7293], ["O", 0.6657, 0.1156, 0.8212], ["O", 0.2057, 0.5517, 0.9524], ["Si", 0.6078, 0.1434, 0.4892], ["O", 0.1135, 0.284, 0.9102], ["Si", 0.3182, 0.8402, 0.7146], ["O", 0.3486, 0.3776, 0.4484], ["N", 0.7319, 0.0559, 0.576], ["O", 0.2326, 0.2232, 0.8076], ["Si", 0.7749, 0.8617, 0.895], ["O", 0.9637, 0.5567, 0.8423], ["N", 0.8916, 0.8853, 0.4531], ["N", 0.4062, 0.601, 0.5762], ["Si", 0.6926, 0.0361, 0.7848], ["O", 0.9355, 0.8958, 0.8016], ["N", 0.5134, 0.1262, 0.8774], ["Si", 0.7771, 0.1923, 0.5848], ["O", 0.2635, 0.4381, 0.5343], ["Si", 0.1153, 0.1518, 0.4772], ["Si", 0.7877, 0.5993, 0.5135], ["O", 0.5241, 0.4115, 0.9649], ["Si", 0.384, 0.0481, 0.8774], ["Si", 0.0453, 0.6967, 0.5002], ["Si", 0.8637, 0.6505, 0.644], ["Si", 0.0039, 0.294, 0.8819], ["O", 0.5912, 0.0758, 0.7545], ["O", 0.9765, 0.8524, 0.5914], ["O", 0.7898, 0.4699, 0.8041], ["O", 0.3185, 0.7006, 0.716], ["O", 0.2051, 0.5783, 0.8391], ["Si", 0.2058, 0.0288, 0.9406], ["O", 0.7002, 0.9007, 0.7943], ["N", 0.9083, 0.6539, 0.4959], ["N", 0.8593, 0.7017, 0.7908], ["Si", 0.6892, 0.0341, 0.6228], ["O", 0.0142, 0.3709, 0.6342], ["Si", 0.3365, 0.1403, 0.7999], ["N", 0.1002, 0.6874, 0.4542], ["O", 0.0703, 0.7335, 0.8191], ["O", 0.7687, 0.7907, 0.8544], ["O", 0.6303, 0.3262, 0.8332], ["O", 0.1333, 0.2017, 0.6022], ["O", 0.0617, 0.7249, 0.9601], ["Si", 0.435, 0.2255, 0.5532], ["O", 0.6242, 0.3989, 0.6242], ["O", 0.5223, 0.4311, 0.8898], ["Si", 0.8369, 0.8627, 0.672], ["N", 0.9055, 0.8991, 0.9885], ["O", 0.3086, 0.1756, 0.5574], ["O", 0.0884, 0.9635, 0.9327], ["O", 0.0685, 0.2423, 0.4452], ["O", 0.3405, 0.8833, 0.7602], ["O", 0.9578, 0.1684, 0.6528], ["Si", 0.5339, 0.4242, 0.7283], ["Si", 0.9672, 0.7075, 0.9219], ["O", 0.6114, 0.0433, 0.9508], ["Si", 0.9263, 0.4222, 0.6656], ["O", 0.6694, 0.2781, 0.4805], ["N", 0.1536, 0.9915, 0.5679], ["O", 0.8118, 0.9067, 0.7171], ["O", 0.2937, 0.3276, 0.9546], ["N", 0.2783, 0.1121, 0.9059], ["Si", 0.3156, 0.6514, 0.8258], ["Si", 0.248, 0.901, 0.593], ["O", 0.8183, 0.0671, 0.7714], ["N", 0.3451, 0.0225, 0.8282], ["Si", 0.1748, 0.1396, 0.5622], ["O", 0.6209, 0.4565, 0.6948], ["N", 0.4694, 0.3734, 0.5562], ["Si", 0.9808, 0.2796, 0.538], ["O", 0.4051, 0.5264, 0.4972], ["N", 0.5783, 0.6115, 0.9144], ["O", 0.0506, 0.8346, 0.5155], ["O", 0.5628, 0.9906, 0.6354], ["O", 0.4796, 0.7902, 0.9572], ["Si", 0.4289, 0.7375, 0.5752], ["N", 0.704, 0.299, 0.5593], ["O", 0.8849, 0.5991, 0.9317], ["O", 0.2515, 0.1671, 0.4695], ["O", 0.4953, 0.1699, 0.5148], ["Si", 0.12, 0.4836, 0.5259], ["N", 0.871, 0.0614, 0.9436], ["N", 0.9871, 0.8735, 0.6687], ["Si", 0.8278, 0.1132, 0.901], ["Si", 0.6059, 0.7203, 0.9449], ["Si", 0.5908, 0.4685, 0.9294], ["O", 0.7296, 0.6405, 0.5543], ["O", 0.3529, 0.6109, 0.7837], ["Si", 0.6561, 0.4463, 0.8105], ["N", 0.6948, 0.8241, 0.9333], ["O", 0.734, 0.858, 0.5401], ["N", 0.0813, 0.6629, 0.8955], ["O", 0.9122, 0.4099, 0.9747], ["O", 0.4175, 0.8849, 0.6854], ["N", 0.704, 0.0514, 0.4979], ["O", 0.9234, 0.3934, 0.8989], ["Si", 0.3699, 0.8498, 0.936], ["Si", 0.8034, 0.8218, 0.8106], ["O", 0.7266, 0.4434, 0.9349], ["O", 0.2, 0.8972, 0.7012], ["Si", 0.0712, 0.4575, 0.7428], ["O", 0.3206, 0.8209, 0.5639], ["Si", 0.317, 0.5814, 0.7392], ["O", 0.5898, 0.4466, 0.7703], ["O", 0.2814, 0.7482, 0.9256], ["O", 0.0513, 0.3196, 0.8389], ["Si", 0.4953, 0.1722, 0.7539], ["Si", 0.0245, 0.9267, 0.5572], ["N", 0.0615, 0.0221, 0.4653], ["Si", 0.399, 0.4979, 0.5465], ["Si", 0.5257, 0.5614, 0.8716], ["Si", 0.7679, 0.9906, 0.5346], ["N", 0.1547, 0.4668, 0.4764], ["O", 0.8107, 0.1232, 0.7044], ["N", 0.0215, 0.4108, 0.5456], ["Si", 0.5746, 0.2016, 0.8387], ["N", 0.9174, 0.2257, 0.58], ["O", 0.6118, 0.5534, 0.8355], ["O", 0.9297, 0.1784, 0.8788], ["N", 0.6245, 0.6551, 0.9886], ["O", 0.4148, 0.4915, 0.7248], ["O", 0.0855, 0.3317, 0.7637], ["Si", 0.7113, 0.4265, 0.6602], ["O", 0.406, 0.9225, 0.8973], ["N", 0.0891, 0.1854, 0.5252], ["Si", 0.9931, 0.7627, 0.7814], ["O", 0.9865, 0.5286, 0.7705], ["O", 0.7826, 0.9616, 0.6453], ["O", 0.1542, 0.9483, 0.7978], ["N", 0.2979, 0.9418, 0.9642], ["Si", 0.6304, 0.0817, 0.9066], ["O", 0.697, 0.692, 0.4888], ["Si", 0.8271, 0.1966, 0.6663], ["Si", 0.2938, 0.453, 0.4844], ["Si", 0.4511, 0.9097, 0.6396], ["Si", 0.9705, 0.9389, 0.4887], ["Si", 0.0103, 0.2424, 0.6173], ["Si", 0.0385, 0.7938, 0.6298], ["Si", 0.2847, 0.9039, 0.8024], ["Si", 0.5828, 0.3316, 0.5858], ["O", 0.2978, 0.789, 0.8276], ["O", 0.4725, 0.7914, 0.6169], ["O", 0.8741, 0.275, 0.5069], ["O", 0.1733, 0.1424, 0.9663], ["O", 0.5144, 0.2836, 0.7292], ["O", 0.5173, 0.207, 0.5914], ["Si", 0.08, 0.6288, 0.8486], ["O", 0.7579, 0.4688, 0.5052], ["Si", 0.1728, 0.6687, 0.9334]]}, "structure_after_r2scan": {"lattice_angstrom": [[11.814, 0.0, 0.0], [0.0, 11.814, 0.0], [0.0, 0.0, 34.648]], "sites_fractional": [["Ga", 0.9816, 0.9626, 0.4189], ["Ga", 0.2311, 0.2416, 0.4269], ["Ga", 0.0828, 0.5085, 0.4331], ["Ga", 0.1974, 0.7443, 0.4203], ["Ga", 0.5299, 0.0024, 0.4081], ["Ga", 0.7043, 0.2282, 0.425], ["Ga", 0.4596, 0.4548, 0.4238], ["Ga", 0.8417, 0.716, 0.4539], ["As", 0.1434, 0.3803, 0.38], ["Sb", 0.3616, 0.1159, 0.3824], ["As", 0.1119, 0.8703, 0.3743], ["Sb", 0.3754, 0.6363, 0.3889], ["As", 0.6106, 0.369, 0.384], ["Sb", 0.8733, 0.131, 0.3879], ["As", 0.6516, 0.8599, 0.3844], ["Sb", 0.8855, 0.5942, 0.3927], ["Ga", 0.0103, 0.2562, 0.3433], ["Ga", 0.2368, 0.9962, 0.3377], ["Ga", 0.9922, 0.729, 0.3415], ["Ga", 0.249, 0.5097, 0.3401], ["Ga", 0.4992, 0.2391, 0.3401], ["Ga", 0.7433, 0.0057, 0.3419], ["Ga", 0.518, 0.7575, 0.3421], ["Ga", 0.7417, 0.5027, 0.3435], ["As", 0.125, 0.125, 0.2983], ["Sb", 0.375, 0.375, 0.2983], ["As", 0.125, 0.625, 0.2983], ["Sb", 0.375, 0.875, 0.2983], ["As", 0.625, 0.125, 0.2983], ["Sb", 0.875, 0.375, 0.2983], ["As", 0.625, 0.625, 0.2983], ["Sb", 0.875, 0.875, 0.2983], ["Ga", 0.0087, 0.0, 0.2557], ["Ga", 0.2413, 0.25, 0.2557], ["Ga", 0.0087, 0.5, 0.2557], ["Ga", 0.2413, 0.75, 0.2557], ["Ga", 0.5087, 0.0, 0.2557], ["Ga", 0.7413, 0.25, 0.2557], ["Ga", 0.5087, 0.5, 0.2557], ["Ga", 0.7413, 0.75, 0.2557], ["As", 0.125, 0.375, 0.2131], ["Sb", 0.375, 0.125, 0.2131], ["As", 0.125, 0.875, 0.2131], ["Sb", 0.375, 0.625, 0.2131], ["As", 0.625, 0.375, 0.2131], ["Sb", 0.875, 0.125, 0.2131], ["As", 0.625, 0.875, 0.2131], ["Sb", 0.875, 0.625, 0.2131], ["Ga", 0.0087, 0.25, 0.1705], ["Ga", 0.2413, 0.0, 0.1705], ["Ga", 0.0087, 0.75, 0.1705], ["Ga", 0.2413, 0.5, 0.1705], ["Ga", 0.5087, 0.25, 0.1705], ["Ga", 0.7413, 0.0, 0.1705], ["Ga", 0.5087, 0.75, 0.1705], ["Ga", 0.7413, 0.5, 0.1705], ["As", 0.125, 0.125, 0.1279], ["Sb", 0.375, 0.375, 0.1279], ["As", 0.125, 0.625, 0.1279], ["Sb", 0.375, 0.875, 0.1279], ["As", 0.625, 0.125, 0.1279], ["Sb", 0.875, 0.375, 0.1279], ["As", 0.625, 0.625, 0.1279], ["Sb", 0.875, 0.875, 0.1279], ["Ga", 0.9975, 0.0156, 0.0833], ["Ga", 0.2414, 0.2472, 0.0847], ["Ga", 0.0168, 0.496, 0.0855], ["Ga", 0.2444, 0.7398, 0.0851], ["Ga", 0.5171, 0.0005, 0.0844], ["Ga", 0.7567, 0.2353, 0.0852], ["Ga", 0.5002, 0.5083, 0.0865], ["Ga", 0.7411, 0.7501, 0.0856], ["As", 0.1187, 0.3613, 0.0397], ["Sb", 0.3951, 0.141, 0.0406], ["As", 0.1265, 0.8789, 0.0484], ["Sb", 0.3501, 0.5937, 0.0373], ["As", 0.6404, 0.3865, 0.0518], ["Sb", 0.847, 0.1027, 0.0315], ["As", 0.6281, 0.8722, 0.0407], ["Sb", 0.8888, 0.6299, 0.0452], ["Ga", 0.9472, 0.2842, 0.0058], ["Ga", 0.2717, 0.9812, 0.0134], ["Ga", 0.9838, 0.7898, 0.0063], ["Ga", 0.2369, 0.421, 0.9844], ["Ga", 0.5202, 0.2986, 0.0055], ["Ga", 0.7235, 0.9028, 0.9729], ["Ga", 0.5137, 0.7184, 0.0147], ["Ga", 0.7215, 0.5366, 0.012], ["O", 0.4099, 0.5952, 0.857], ["Si", 0.9551, 0.9389, 0.9405], ["Si", 0.8944, 0.5389, 0.8007], ["N", 0.9286, 0.96, 0.53], ["N", 0.8201, 0.3014, 0.6756], ["O", 0.4723, 0.1814, 0.8046], ["Si", 0.6712, 0.7178, 0.5322], ["O", 0.5878, 0.1181, 0.4395], ["Si", 0.1024, 0.23, 0.8011], ["Si", 0.7661, 0.3046, 0.5146], ["O", 0.1238, 0.5934, 0.5301], ["O", 0.7119, 0.1767, 0.9075], ["N", 0.065, 0.7496, 0.7418], ["Si", 0.8624, 0.4457, 0.9326], ["N", 0.8295, 0.4839, 0.6482], ["N", 0.0167, 0.98, 0.735], ["O", 0.18, 0.7888, 0.6202], ["N", 0.9131, 0.823, 0.9099], ["O", 0.5426, 0.7403, 0.5425], ["O", 0.3685, 0.0983, 0.7542], ["Si", 0.2153, 0.2019, 0.931], ["O", 0.1989, 0.4899, 0.7375], ["O", 0.0377, 0.1077, 0.8002], ["N", 0.7861, 0.7075, 0.6652], ["Si", 0.0716, 0.8548, 0.7102], ["N", 0.7473, 0.9838, 0.8881], ["Si", 0.0406, 0.9794, 0.7831], ["N", 0.7362, 0.1392, 0.6305], ["O", 0.0114, 0.4205, 0.7014], ["N", 0.0046, 0.6294, 0.6317], ["O", 0.3498, 0.9369, 0.6181], ["Si", 0.8738, 0.9991, 0.7291], ["O", 0.6682, 0.0868, 0.8216], ["O", 0.1994, 0.5321, 0.9523], ["Si", 0.62, 0.1172, 0.4879], ["O", 0.1042, 0.2444, 0.9081], ["Si", 0.3246, 0.8137, 0.7143], ["O", 0.3512, 0.3525, 0.4448], ["N", 0.7393, 0.0214, 0.574], ["O", 0.2383, 0.2001, 0.8079], ["Si", 0.7755, 0.8428, 0.8941], ["O", 0.9649, 0.5351, 0.8415], ["N", 0.9011, 0.8589, 0.4523], ["N", 0.4195, 0.5697, 0.5719], ["Si", 0.6969, 0.0132, 0.7839], ["O", 0.9401, 0.8746, 0.8008], ["N", 0.5173, 0.0991, 0.8785], ["Si", 0.7868, 0.1574, 0.5836], ["O", 0.2751, 0.4095, 0.5314], ["Si", 0.1269, 0.1236, 0.4761], ["Si", 0.7988, 0.5691, 0.5128], ["O", 0.5281, 0.3825, 0.9632], ["Si", 0.3868, 0.0217, 0.8776], ["Si", 0.0544, 0.6685, 0.4989], ["Si", 0.8733, 0.6188, 0.6459], ["Si", 0.9995, 0.2755, 0.8792], ["O", 0.5956, 0.0539, 0.7539], ["O", 0.9845, 0.8229, 0.5908], ["O", 0.7921, 0.448, 0.8036], ["O", 0.3231, 0.6743, 0.7157], ["O", 0.2033, 0.5552, 0.8394], ["Si", 0.2086, 0.9993, 0.9397], ["O", 0.7047, 0.8772, 0.7921], ["N", 0.9182, 0.6234, 0.4941], ["N", 0.8645, 0.6798, 0.79], ["Si", 0.6987, 0.9985, 0.6213], ["O", 0.021, 0.3372, 0.6334], ["Si", 0.3399, 0.1145, 0.8002], ["N", 0.1066, 0.6639, 0.4522], ["O", 0.072, 0.7139, 0.82], ["O", 0.7707, 0.775, 0.853], ["O", 0.6356, 0.2986, 0.8324], ["O", 0.1424, 0.1693, 0.6013], ["O", 0.0543, 0.706, 0.9609], ["Si", 0.4451, 0.1921, 0.5514], ["O", 0.632, 0.3666, 0.6226], ["O", 0.5189, 0.4024, 0.8882], ["Si", 0.8453, 0.8309, 0.6728], ["N", 0.8897, 0.8949, 0.9833], ["O", 0.3187, 0.1422, 0.5557], ["O", 0.0955, 0.9251, 0.9352], ["O", 0.0798, 0.213, 0.443], ["O", 0.347, 0.8576, 0.7597], ["O", 0.9648, 0.1351, 0.652], ["Si", 0.5381, 0.3977, 0.7274], ["Si", 0.9638, 0.6925, 0.9215], ["O", 0.6168, 0.0141, 0.953], ["Si", 0.9325, 0.3903, 0.6643], ["O", 0.6794, 0.2532, 0.4801], ["N", 0.1638, 0.9598, 0.5666], ["O", 0.8205, 0.8784, 0.7174], ["O", 0.2807, 0.3041, 0.952], ["N", 0.2776, 0.0848, 0.9051], ["Si", 0.3142, 0.6261, 0.8253], ["Si", 0.2566, 0.8679, 0.5922], ["O", 0.8226, 0.0447, 0.7706], ["N", 0.3505, 0.9962, 0.8281], ["Si", 0.1846, 0.1075, 0.5613], ["O", 0.6255, 0.4244, 0.6934], ["N", 0.4804, 0.3397, 0.5536], ["Si", 0.9914, 0.2487, 0.5374], ["O", 0.4176, 0.4911, 0.4925], ["N", 0.5738, 0.5822, 0.9134], ["O", 0.0596, 0.8055, 0.5142], ["O", 0.5716, 0.9553, 0.6336], ["O", 0.4797, 0.7632, 0.9562], ["Si", 0.4391, 0.7067, 0.5739], ["N", 0.7144, 0.2655, 0.5583], ["O", 0.8783, 0.5851, 0.93], ["O", 0.2625, 0.1408, 0.4681], ["O", 0.5052, 0.1372, 0.5128], ["Si", 0.1283, 0.4546, 0.5247], ["N", 0.9178, 0.0719, 0.9347], ["N", 0.9953, 0.8435, 0.6684], ["Si", 0.8326, 0.1039, 0.8992], ["Si", 0.6033, 0.6912, 0.9431], ["Si", 0.5909, 0.4398, 0.9271], ["O", 0.7404, 0.6121, 0.5533], ["O", 0.3518, 0.5824, 0.7835], ["Si", 0.6591, 0.4197, 0.81], ["N", 0.691, 0.7947, 0.9303], ["O", 0.7473, 0.8272, 0.5343], ["N", 0.0782, 0.6459, 0.8958], ["O", 0.8985, 0.4018, 0.9756], ["O", 0.425, 0.8543, 0.6847], ["N", 0.7177, 0.025, 0.4948], ["O", 0.9362, 0.3813, 0.9002], ["Si", 0.37, 0.8266, 0.9368], ["Si", 0.808, 0.8002, 0.809], ["O", 0.7273, 0.4198, 0.9289], ["O", 0.2077, 0.8718, 0.7004], ["Si", 0.0747, 0.4316, 0.7419], ["O", 0.3295, 0.7883, 0.5626], ["Si", 0.3205, 0.5549, 0.7386], ["O", 0.5958, 0.4187, 0.7691], ["O", 0.2771, 0.7281, 0.9275], ["O", 0.0588, 0.3026, 0.8378], ["Si", 0.4973, 0.1476, 0.7538], ["Si", 0.0326, 0.8979, 0.5571], ["N", 0.0726, 0.9942, 0.4637], ["Si", 0.4122, 0.4642, 0.5436], ["Si", 0.5227, 0.533, 0.8703], ["Si", 0.7783, 0.9615, 0.532], ["N", 0.1605, 0.44, 0.475], ["O", 0.8139, 0.0913, 0.7029], ["N", 0.0319, 0.3803, 0.5448], ["Si", 0.5786, 0.1745, 0.8394], ["N", 0.9274, 0.1916, 0.5788], ["O", 0.6098, 0.5254, 0.8345], ["O", 0.9043, 0.1817, 0.8686], ["N", 0.6262, 0.6342, 0.9878], ["O", 0.4205, 0.4676, 0.7241], ["O", 0.0912, 0.3067, 0.7628], ["Si", 0.7178, 0.3955, 0.6591], ["O", 0.4054, 0.8957, 0.8973], ["N", 0.1004, 0.1561, 0.5241], ["Si", 0.9986, 0.7415, 0.7815], ["O", 0.9896, 0.5034, 0.7695], ["O", 0.7903, 0.9247, 0.6439], ["O", 0.1606, 0.9267, 0.7967], ["N", 0.3056, 0.9225, 0.9651], ["Si", 0.6346, 0.0596, 0.9093], ["O", 0.7054, 0.6588, 0.4876], ["Si", 0.8338, 0.164, 0.6651], ["Si", 0.2988, 0.4228, 0.4822], ["Si", 0.4593, 0.8759, 0.6389], ["Si", 0.9826, 0.9107, 0.4879], ["Si", 0.0186, 0.2086, 0.6168], ["Si", 0.0455, 0.7632, 0.6295], ["Si", 0.2897, 0.879, 0.8018], ["Si", 0.5925, 0.2984, 0.5844], ["O", 0.2998, 0.7637, 0.8268], ["O", 0.4793, 0.757, 0.6162], ["O", 0.8857, 0.245, 0.5057], ["O", 0.1754, 0.1116, 0.9664], ["O", 0.5132, 0.2584, 0.7288], ["O", 0.5263, 0.1742, 0.5897], ["Si", 0.0796, 0.6082, 0.849], ["O", 0.769, 0.4388, 0.5045], ["Si", 0.1667, 0.6508, 0.9344]]}, "definitions": "The barrier for holes is the channel's valence edge less the insulator's, and that for electrons is the insulator's conduction edge less the channel's. By our own rule, the glass's valence edge passes over one filled level for every 20 anions, which in oxides usually puts it 0.2 to 0.7 eV under the highest, and with nitrogen can put it further. Its conduction edge passes over up to as many empty levels that are spread over fewer than ten atoms.", "run_times": ["r²SCAN and HSE06 on the channel's crystal in our DFT code (8 atoms): 91 s on 16 vCPUs (AMD EPYC).", "melt, quench and vibrations of the glass with PET-MAD, 6 runs (118 atoms): 2,823 to 2,901 s each on 4 vCPUs (AMD EPYC).", "r²SCAN relaxation of the glass in our DFT code, 6 runs (118 atoms): 81 to 374 s each on 16 vCPUs (AMD EPYC, Intel Xeon).", "levels of the glass in our DFT code, once with HSE06 and twice with dielectric-dependent PBE0, 6 runs (118 atoms): 159 to 203 s each on 16 vCPUs (AMD EPYC).", "melt and quench of the insulator on the channel with PET-MAD, 10 runs (268 atoms): 738 to 1,572 s each on 16 vCPUs (AMD EPYC, Intel Xeon).", "r²SCAN relaxation of the stack in our DFT code, 10 runs (268 atoms): 300 to 610 s each on 16 vCPUs (AMD EPYC, Intel Xeon)."]}